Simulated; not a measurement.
{"formula": "Er3FeGe3", "space_group": "Cmcm", "property": "electric field gradients and quadrupole couplings", "method": {"name": "r²SCAN", "program": "our DFT code", "known_error": "In our tests on 74 crystals, none a known magnet or with a U, 83 quadrupole couplings lay typically 10% from the measured ones, but small ones can be far off, and in four salts with nearly degenerate d orbitals Fe's Mössbauer splittings were mostly 1.6 to 3 times too large."}, "notes": ["The gradients are for atoms at rest. Vzz is the tensor's principal value of largest size. A coupling is the size of eQVzz/h, for the isotope's tabulated quadrupole moment Q (Stone, IAEA, INDC(NDS)-0833, 2021). A site's number counts its element's sites in the structure's order.", "The gradients are those of the magnetic state, whose order, uneven filling of the orbitals or slight distortion can give a site a gradient or an asymmetry that the structure's symmetry forbids. Where it makes a site's atoms differ, the largest is given. An NQR line leaves out the hyperfine field of that order, which would split it.", "In our tests on five metals of lanthanides with 4f in the core, each relaxed in both codes, our DFT code's and VASP's gradients at atoms other than the lanthanide and Pt differed by up to a quarter, and small ones and their asymmetries by more.", "Any hyperfine field from the 4f moments of Er is left out.", "The remaining notes are on the crystal's structure and ground state.", "A real form can lie above another if it is made at high pressure or temperature. DFT can also misrank two forms, as r²SCAN puts rutile above anatase, and hcp Co above bcc.", "Er is calculated as trivalent, with its 4f electrons held in the core, so their moment and levels are left out. Its PAW file is pslibrary's, regenerated with an added f projector that was set by agreement with VASP.", "r²SCAN puts the magnetic metals Cr, Fe and Co too low in energy beside many of their compounds, so one that has been made can seem unstable, most of all where that element is among its competing phases.", "r²SCAN can give a metal moments that are too large, or that the real one lacks, and can choose the wrong order."], "caution": "Some of these results are doubtful; see the notes after them.", "structure": {"cell": {"a": 4.082, "b": 10.41, "c": 13.449}, "sites": [["Er", "4c", 0, 0.0073, 0.25], ["Er", "8f", 0, 0.2876, 0.1016], ["Fe", "4a", 0, 0, 0], ["Ge", "4c", 0, 0.7291, 0.25], ["Ge", "8f", 0, 0.4257, 0.5923]], "relaxed_in": "r²SCAN", "starting_structure": "a calculated one from the Materials Project"}, "values": {"sites": {"Er1": {"Vzz_1e21_V_per_m2": null}, "Er2": {"Vzz_1e21_V_per_m2": null}, "Fe": {"Vzz_1e21_V_per_m2": 4.95, "asymmetry": 0.51}, "Ge1": {"Vzz_1e21_V_per_m2": -9.71, "asymmetry": 0.46, "Vzz_axis": "along a", "isotope": "73Ge", "quadrupole_coupling_size_MHz": 46.0, "highest_NQR_line_MHz": 7.54}, "Ge2": {"Vzz_1e21_V_per_m2": 14.0, "asymmetry": 0.05, "Vzz_axis": "towards a neighbouring Ge", "isotope": "73Ge", "quadrupole_coupling_size_MHz": 66.4, "highest_NQR_line_MHz": 11.1}}}, "ground_state": {"method": "r²SCAN", "program": "our DFT code", "energy_above_hull_meV_per_atom": 89, "magnetic_order_without_4f_moments": "ferromagnetic", "kind_of_order_is_decided_in_this_method": false}, "notes_on_the_results": {"notes": ["In 10²¹ V/m², Vzz comes out as +4.89 (asymmetry 0.15) at Er1 and +3.49 (asymmetry 0.83) at Er2. That isn't given as a value, since the 4f electrons are frozen as a round shell, which leaves out their own gradient.", "By Löwdin's projections, Ge1's p orbital along the axis of Vzz holds 1.17 electrons, and the two across it 0.97 each on average; Ge2's p orbital along the axis of Vzz holds 0.84 electrons, and the two across it 1.17 each on average. These counts move charge from anions to cations, so they compare only between sites with like neighbours, and to about 0.03 electron. In our tests such counts followed large changes of a gradient, but not always those of about 10%.", "At Fe, a coarser mesh of k-points may change the gradient by up to a quarter, or by 0.04 × 10²¹ V/m² where it is small.", "Where the asymmetry is near 1, Vzz's sign and axis say little.", "The remaining notes are on the crystal's structure and ground state.", "Another structure of this formula, one built by analogy with a form of Er₃FeSi₃, in space group C2/m, lies 63 meV per atom below the crystal.", "The magnetic order is undecided, since the lowest states are too close to rank with confidence."]}, "run_times": {"this_property": ["Our DFT code, r²SCAN single point with electric field gradients, 2 runs (14 atoms, spin-polarised): 62 s (324 k-points) and 1.9 min (648 k-points) on 16 vCPUs (AMD EPYC).", "Our DFT code, r²SCAN single point (14 atoms, 320 k-points, spin-polarised): 75 s on 16 vCPUs (AMD EPYC).", "Together these used 67 vCPU-minutes."]}}